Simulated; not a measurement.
{"material": "amorphous Si₆₄C₁₇N₁₁O₈ at 2.235 g/cm³", "nominal_atomic_percent": {"C": 17.0, "N": 11.0, "O": 8.0, "Si": 64.0}, "how_its_cells_were_made": "Learned potentials (NEPs) cooled 6 melts of about 100 atoms (starting temperature 3200 to 3800 K) at 7.1 to 30 K/ps, at the stated density. Of several coolings of each, the amorphous one of lowest energy was annealed by the learned potential PET-MAD. The amorphous ones were 6 from the NEP fitted to PBEsol. VASP, in r²SCAN+rVV10 without spin, then relaxed each glass's atoms at 0 K. Springs hindered gas molecules from forming while it was hot, and O from bonding to C or H. The density is an input. So fast a quench leaves far more dangling bonds than a real film has, and the composition may really crystallise or unmix.", "cell": "Number 2 of 6. One cell's values scatter about the glass's.", "atoms_in_the_cell": {"C": 17, "N": 12, "O": 8, "Si": 65}, "structure": {"method": "A learned potential's quench, last relaxed in r²SCAN+rVV10 by our DFT code.", "cubic_cell_side_angstrom": 12.0, "positions_angstrom": {"C": [[1.84, 5.51, 2.26], [6.6, 7.95, 0.67], [4.07, 7.9, 8.21], [4.29, 5.06, 9.58], [4.12, 8.05, 11.05], [3.85, 7.96, 2.19], [9.05, 7.8, 11.53], [5.14, 10.55, 0.54], [5.68, 10.38, 9.41], [5.76, 2.77, 0.48], [6.72, 5.29, 2.17], [4.3, 5.23, 3.87], [3.98, 7.98, 5.26], [7.15, 5.21, 11.22], [1.3, 8.68, 9.48], [7.55, 5.4, 8.2], [4.82, 10.42, 3.8]], "N": [[4.32, 5.44, 0.59], [5.67, 3.02, 3.55], [1.81, 6.76, 11.38], [11.19, 6.47, 9.82], [7.29, 4.95, 5.13], [11.53, 6.98, 1.36], [1.69, 5.85, 8.69], [8.6, 2.7, 11.77], [6.56, 7.99, 3.56], [8.93, 7.12, 2.31], [6.61, 2.97, 9.7], [6.74, 7.66, 9.71]], "O": [[5.54, 0.69, 2.37], [0.55, 4.51, 0.26], [5.48, 6.14, 6.65], [7.87, 1.96, 2.28], [5.89, 3.53, 7.14], [9.72, 5.19, 0.48], [6.92, 0.5, 11.09], [3.12, 5.58, 6.64]], "Si": [[7.32, 7.06, 11.24], [4.85, 11.04, 5.71], [5.22, 8.49, 9.58], [7.16, 7.02, 2.2], [3.68, 5.99, 2.19], [1.03, 3.82, 1.74], [2.31, 8.56, 11.1], [1.03, 4.22, 8.48], [1.72, 0.66, 3.27], [9.97, 7.78, 9.89], [6.18, 4.7, 3.75], [7.96, 9.25, 0.34], [5.99, 4.68, 0.66], [6.58, 4.97, 6.71], [11.6, 9.54, 9.94], [9.64, 7.35, 3.89], [1.24, 5.88, 4.07], [9.2, 2.0, 1.29], [11.07, 2.7, 2.69], [8.18, 10.47, 2.39], [3.27, 3.3, 9.72], [2.99, 9.52, 5.9], [6.37, 4.72, 9.62], [3.62, 1.01, 6.25], [10.69, 4.78, 9.43], [7.92, 0.77, 7.57], [2.14, 8.94, 2.43], [10.1, 11.75, 1.58], [6.53, 10.78, 7.61], [2.7, 9.28, 8.27], [3.7, 11.61, 11.82], [4.06, 1.38, 8.46], [3.3, 6.23, 5.11], [9.18, 4.61, 7.59], [0.86, 6.89, 9.72], [9.13, 2.39, 6.56], [4.87, 8.62, 0.66], [0.87, 6.06, 0.75], [3.93, 11.18, 9.43], [5.8, 11.1, 2.29], [3.98, 2.14, 11.93], [9.86, 6.78, 0.9], [7.91, 8.88, 4.32], [2.77, 2.3, 1.9], [3.74, 6.17, 11.14], [7.28, 8.79, 6.69], [3.38, 6.08, 8.2], [10.49, 3.39, 4.87], [9.08, 5.27, 5.23], [11.4, 0.46, 3.45], [8.92, 4.36, 11.32], [2.2, 2.26, 5.0], [7.95, 7.28, 8.47], [11.51, 10.53, 11.97], [2.86, 10.66, 3.83], [6.99, 2.16, 11.21], [5.15, 7.76, 6.66], [0.66, 3.96, 5.78], [3.96, 3.36, 3.67], [6.51, 10.87, 11.14], [6.25, 2.24, 8.17], [1.77, 10.32, 0.52], [11.97, 7.56, 3.02], [4.88, 8.51, 3.71], [6.25, 2.14, 2.2]]}}, "density": {"method": "It's an input.", "g_per_cm3": 2.24}, "pressure": {"method": "The static pressure at that density, in r²SCAN+rVV10 by our DFT code.", "known_error": "It was within 1.5 GPa of VASP's in 19 films. It depends on the quench, and isn't a prediction of a deposited film's stress.", "gpa": -5.1}, "thermal_conductivity": {"method": "Calculated by the harmonic theory of Allen and Feldman, in r²SCAN+rVV10 without spin, by our plane-wave PAW DFT code. That relaxed the cell's atoms again at its volume, to 0.003 eV/Å, and found its force constants by perturbation theory, at 500 eV and the k-point (¼, ¼, ¼). They were interpolated to 4×4×4 wavevectors. The long-ranged forces of the Born charges are left out in this cell, where the filled and empty levels at that k-point, which may be a defect's, lie within 0.5 eV, and the levels there are smeared by 0.05 eV. A mode's diffusivity sums its couplings to the others by the heat flux, and we gave that sum's delta function a Gaussian's standard deviation of 1.3 meV, which is four spacings of the lower half of the modes. The modes have Bose–Einstein statistics, and the structure is frozen at every temperature. Anharmonicity, the long free paths of sound waves, any electrons' heat and a film's interfaces are left out.", "known_error": "It failed its check, and can read far too low. For 17 films of silicon nitride, silicon and carbon at room temperature, it gave a median 0.7 of the measured value, and 0.4 to 1.0 for eight in ten. It told them apart no better than one constant does. Hydrogenated silicon came out at a third of the measured value, and a bulk diamond-like carbon at under a tenth. Three carbon films read 0.8 to 1.5 at room temperature, and 0.4 to 0.9 at 100 K.", "cautions": ["Some of these results are doubtful; see the notes after them."], "at_300_k_w_per_m_k": 0.743, "along_x_y_and_z_at_300_k_w_per_m_k": [0.725, 0.683, 0.821], "by_temperature_w_per_m_k": {"100 K": 0.372, "150 K": 0.533, "200 K": 0.635, "250 K": 0.7, "300 K": 0.743, "400 K": 0.794, "500 K": 0.821, "600 K": 0.838}, "notes_on_the_results": {"cautions": ["In this cell, halving or doubling the Gaussian changes the value at 100 K by 15%."]}}, "notes_on_the_results": {"remarks": ["The cells that count have small voids, as 3% of their volume lies over 2.5 Å from any atom."]}, "run_times": ["r²SCAN+rVV10 relaxation, perturbation theory and Allen–Feldman sums in our DFT code (102 atoms): 765 s on 16 vCPUs (AMD EPYC)."]}